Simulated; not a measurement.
{"material": "amorphous SiO₂/largely crystalline HfO₂ with an oxide layer of 75% Ac and 25% Gd", "family": "dipole layers between amorphous silica and largely crystalline hafnia", "design": {"dopant": "Gd", "codopant": "Ac", "share": 75}, "added_cations_1e14_per_cm2": {"Ac": 5.44, "Gd": 1.81}, "method": "Learned potentials made this structure. NEP89 quenched the two films, and PET-MAD relaxed them, and then, with every mass set to 25 u, melted the middle of the stack at 5000 K, held it at 3200 K for 4.5 ps, cooled it to 1400 K in 9 ps and then to 100 K, and relaxed it. r²SCAN in VASP at 420 eV (PAW, Γ point, dipole correction) then relaxed it for up to 12 steps, towards 0.12 eV/Å. Atoms tagged 0 stayed where the potentials put them, and those tagged 2 moved as one body. A threshold shift is the vacuum step of a blank, which is the same stack with a layer of HfO₂, less this stack's. The learned potential is poor for open 4f shells, so it melted Y in place of Gd, and only the DFT relaxation tells the two apart. There Gd is trivalent, with its 4f electrons held in the core, so their levels are left out of the gap. Our DFT code has no PAW file of Eu, Gd or Yb with 4f in the core, so VASP calculated these cells. The undoped ones are our DFT code's.", "check_against_measurements": "This method missed its check: for six elements, differences between mean shifts were 0.32 V off, where 0.25 was allowed and predicting no change gives 0.44. That supports a large change's direction, and not its size. The other quantities are unchecked. No measured shift was compared for Ac. Measured with Gd alone, in other stacks: about −0.35 V from a cap of unknown dose, though +0.11 V without the gate's silicon overlayer (Caraveo-Frescas et al., Applied Physics Letters, 2012).", "limits": "There is no silicon channel, gate metal or fixed charge, and the layer was put at the interface by hand. The potentials have no explicit long-range electrostatics. PET-MAD's energies favour large dipoles more than r²SCAN's do, so it probably exaggerates differences between layers. The slab's free faces can set its gap. The melt's height is fixed by an assumed volume for each oxide, which the added thickness mostly repeats.", "note": "This is one small glass. Its step scatters from glass to glass by 0.6 to 1.2 V, depending on the layer, so only the mean of many is a prediction. A state's shares are of its weight inside VASP's PAW spheres, and another division would give other shares.", "zero_of_the_shifts": "The blank only adds HfO₂ to HfO₂, which should shift nothing, yet its vacuum step lies 0.26 ± 0.05 V from that of the stack with no layer, for an unknown cause. So the zero of these shifts is unsure by about that much, and those from the blank were mostly more negative than the measured ones.", "threshold_shift_of_all_cells_V": {"mean": -0.62, "standard_error": 0.065, "cells": 128, "mean_from_the_stack_with_no_layer": -0.355}, "r2SCAN": {"vacuum_step_hafnia_less_silica_eV": 0.17, "slab_gap_eV": 3.582, "highest_filled_state_shares": {"O": 0.94, "Si": 0.0, "Hf": 0.03, "Ac": 0.01, "Gd": 0.02}, "lowest_empty_state_shares": {"O": 0.56, "Si": 0.33, "Hf": 0.0, "Ac": 0.1, "Gd": 0.01}, "threshold_shift_V": -1.631, "largest_force_left_eV_per_angstrom": 0.201, "dopants": {"Ac": {"effective_coordination_number": 5.47, "oxygen_bond_angstrom": 2.532, "share_of_its_oxygens_on_Si": 0.34, "share_of_its_oxygens_on_Hf": 0.69}, "Gd": {"effective_coordination_number": 5.11, "oxygen_bond_angstrom": 2.261, "share_of_its_oxygens_on_Si": 0.36, "share_of_its_oxygens_on_Hf": 0.73}}, "Si_O_Si_bridges": 42, "oxygens_on_one_Si": 12, "O_O_bonds": 0}, "structure_from_the_learned_potentials": {"cell_angstrom": [10.5, 10.5, 30.0], "elements": "O Si O O O O O O O O O O O Si Si Si O O Si Si O O O O Si Si O Si Si O Si O Si O O O O Si O Si Si O O O Si O O O O O Si O O O O O O O Si O Si O Si O O Si Si Si Si O O O Hf O O Hf Hf O O O O O O O O O O O O Hf O O O Hf O Hf O O O O O O Hf O Hf O O Hf Hf Hf O O Hf O O O Hf Hf O O O O Hf O Hf Hf O Hf O Hf O Hf O O Hf Hf O O O Hf O O O Hf Ac O O O O O O O O O Ac O Ac Ac O Ac Ac Gd O Gd", "tags": "01100111000100001100110111110001100100111000001010010110000111100011001111121122222111212221111211212221112211212222112211212122112221122211121211111111111111111111", "positions_angstrom": [[9.02, 7.674, 6.214], [7.462, 9.324, 11.781], [1.446, 8.556, 12.386], [6.569, 7.898, 8.823], [5.704, 0.952, 7.865], [3.937, 7.363, 12.497], [6.119, 6.243, 13.294], [2.47, 1.898, 9.611], [7.184, 9.766, 6.276], [5.627, 4.313, 5.647], [6.888, 3.154, 7.532], [1.137, 2.954, 11.551], [9.786, 10.264, 6.173], [10.114, 6.482, 6.552], [3.222, 9.884, 6.494], [6.782, 3.162, 5.904], [4.259, 2.313, 14.352], [1.006, 3.347, 14.583], [4.653, 4.762, 6.913], [9.652, 3.538, 6.188], [5.663, 6.308, 10.608], [2.008, 6.126, 11.468], [3.261, 10.345, 8.046], [5.864, 2.543, 9.907], [7.089, 5.713, 14.498], [0.826, 8.997, 10.936], [2.074, 9.721, 10.172], [7.572, 3.167, 13.19], [9.175, 4.836, 8.81], [6.327, 1.685, 5.413], [5.993, 0.391, 6.341], [7.301, 10.215, 10.323], [4.338, 0.867, 13.575], [0.166, 2.249, 6.046], [3.303, 5.57, 6.489], [0.514, 7.55, 10.181], [5.41, 5.811, 7.879], [2.508, 6.942, 6.906], [5.198, 10.38, 14.568], [5.194, 2.685, 11.394], [7.73, 8.827, 9.493], [2.224, 7.022, 8.498], [3.272, 8.268, 6.413], [9.987, 6.098, 8.143], [8.67, 9.215, 6.704], [1.891, 0.118, 5.872], [8.035, 10.148, 12.988], [4.352, 3.371, 7.75], [5.05, 1.246, 12.114], [10.084, 5.055, 5.741], [0.534, 0.724, 6.576], [9.64, 4.247, 10.22], [1.067, 7.062, 6.194], [3.85, 1.934, 17.223], [6.209, 4.838, 15.6], [8.748, 9.251, 8.326], [8.274, 3.358, 5.332], [9.363, 3.619, 7.771], [5.638, 2.512, 8.338], [3.788, 3.494, 11.189], [5.477, 7.074, 12.071], [8.109, 6.76, 15.1], [1.6, 6.302, 9.838], [4.597, 10.316, 5.773], [0.81, 0.624, 8.205], [6.348, 6.304, 9.079], [2.314, 3.287, 10.486], [2.357, 7.235, 12.65], [2.168, 0.381, 9.095], [7.698, 5.417, 9.074], [6.06, 8.583, 12.078], [1.867, 4.649, 9.582], [1.759, 3.65, 16.497], [5.463, 9.492, 18.877], [6.998, 8.841, 21.065], [1.962, 0.818, 24.235], [3.815, 2.565, 19.125], [0.239, 5.989, 20.144], [3.711, 7.217, 24.667], [3.71, 10.024, 24.608], [7.209, 10.026, 24.615], [7.212, 1.967, 24.666], [3.711, 4.775, 24.613], [0.127, 8.181, 17.068], [3.245, 1.064, 20.369], [0.894, 5.511, 16.503], [8.951, 4.821, 22.659], [9.654, 0.312, 18.84], [8.96, 7.543, 22.852], [8.96, 0.821, 24.238], [5.46, 10.069, 22.654], [5.339, 4.032, 18.595], [3.616, 4.289, 16.216], [5.549, 0.016, 20.603], [4.842, 6.456, 19.564], [1.961, 6.069, 24.24], [6.552, 7.089, 17.497], [1.781, 9.519, 15.666], [8.95, 10.07, 22.654], [7.545, 0.638, 20.508], [7.209, 4.777, 24.621], [5.46, 4.821, 22.658], [5.462, 0.82, 24.239], [8.111, 4.625, 13.72], [5.625, 4.842, 20.5], [5.548, 1.74, 19.62], [3.711, 1.965, 24.665], [0.212, 3.406, 23.14], [0.326, 10.292, 17.266], [1.616, 4.649, 20.473], [1.959, 4.817, 22.657], [7.287, 3.633, 20.956], [3.713, 8.655, 23.137], [1.962, 2.29, 22.848], [5.461, 7.542, 22.854], [1.958, 10.066, 22.652], [1.626, 7.428, 15.973], [8.974, 4.988, 20.536], [0.209, 10.025, 24.605], [0.212, 7.217, 24.665], [2.086, 3.796, 18.688], [8.461, 8.23, 19.044], [0.212, 8.654, 23.136], [1.781, 6.63, 14.027], [7.211, 3.41, 23.142], [2.162, 9.893, 20.485], [7.212, 7.219, 24.668], [3.712, 3.406, 23.139], [0.12, 3.53, 21.004], [8.917, 9.653, 20.373], [0.213, 1.966, 24.664], [8.96, 6.071, 24.243], [5.463, 2.293, 22.854], [3.785, 8.955, 21.011], [6.453, 7.751, 19.377], [5.462, 6.07, 24.243], [8.961, 2.294, 22.851], [0.21, 4.775, 24.611], [7.287, 6.13, 20.434], [5.253, 2.918, 15.9], [3.705, 3.916, 20.873], [1.961, 7.54, 22.85], [0.294, 9.102, 20.981], [7.211, 8.66, 23.14], [8.973, 6.506, 17.327], [2.858, 0.377, 13.312], [8.82, 4.37, 18.675], [10.26, 10.183, 11.101], [7.005, 2.334, 14.42], [8.277, 8.139, 10.884], [9.455, 0.1, 15.751], [2.01, 9.889, 18.485], [1.073, 1.649, 16.652], [6.474, 1.494, 16.738], [0.803, 0.872, 14.148], [3.395, 7.497, 16.762], [3.97, 9.971, 16.894], [0.12, 4.654, 12.933], [6.382, 3.502, 12.136], [9.366, 1.753, 10.365], [7.781, 2.152, 18.736], [7.404, 0.278, 15.025], [8.948, 2.56, 12.558], [4.779, 5.873, 17.329]]}, "structure_after_r2SCAN": {"cell_angstrom": [10.5, 10.5, 30.0], "elements": "O Si O O O O O O O O O O O Si Si Si O O Si Si O O O O Si Si O Si Si O Si O Si O O O O Si O Si Si O O O Si O O O O O Si O O O O O O O Si O Si O Si O O Si Si Si Si O O O Hf O O Hf Hf O O O O O O O O O O O O Hf O O O Hf O Hf O O O O O O Hf O Hf O O Hf Hf Hf O O Hf O O O Hf Hf O O O O Hf O Hf Hf O Hf O Hf O Hf O O Hf Hf O O O Hf O O O Hf Ac O O O O O O O O O Ac O Ac Ac O Ac Ac Gd O Gd", "tags": "01100111000100001100110111110001100100111000001010010110000111100011001111121122222111212221111211212221112211212222112211212122112221122211121211111111111111111111", "positions_angstrom": [[9.02, 7.674, 6.214], [7.501, 9.202, 11.806], [1.405, 8.472, 12.33], [6.569, 7.898, 8.823], [5.704, 0.952, 7.865], [3.888, 7.331, 12.428], [5.963, 6.014, 13.227], [2.471, 1.893, 9.584], [7.184, 9.766, 6.276], [5.627, 4.313, 5.647], [6.888, 3.154, 7.532], [1.034, 2.941, 11.446], [9.786, 10.264, 6.173], [10.114, 6.482, 6.552], [3.222, 9.884, 6.494], [6.782, 3.162, 5.904], [4.086, 2.171, 14.146], [0.816, 3.057, 14.484], [4.653, 4.762, 6.913], [9.652, 3.538, 6.188], [5.627, 6.266, 10.568], [1.982, 6.06, 11.395], [3.261, 10.345, 8.046], [5.795, 2.524, 9.904], [6.915, 5.494, 14.445], [0.804, 8.954, 10.898], [2.043, 9.696, 10.135], [7.478, 2.929, 13.205], [9.175, 4.836, 8.81], [6.327, 1.685, 5.413], [5.993, 0.391, 6.341], [7.287, 10.138, 10.382], [3.984, 0.719, 13.37], [0.166, 2.249, 6.046], [3.303, 5.57, 6.489], [0.488, 7.526, 10.117], [5.41, 5.811, 7.879], [2.508, 6.942, 6.906], [4.774, 10.155, 14.33], [5.053, 2.574, 11.373], [7.743, 8.802, 9.505], [2.224, 7.022, 8.498], [3.272, 8.268, 6.413], [9.987, 6.098, 8.143], [8.67, 9.215, 6.704], [1.891, 0.118, 5.872], [8.074, 9.974, 13.046], [4.352, 3.371, 7.75], [4.773, 1.085, 11.928], [10.084, 5.055, 5.741], [0.534, 0.724, 6.576], [9.629, 4.287, 10.226], [1.067, 7.062, 6.194], [3.255, 1.995, 17.049], [5.987, 4.61, 15.494], [8.748, 9.251, 8.326], [8.274, 3.358, 5.332], [9.363, 3.619, 7.771], [5.638, 2.512, 8.338], [3.715, 3.493, 11.165], [5.423, 6.97, 12.055], [7.913, 6.582, 15.014], [1.564, 6.262, 9.801], [4.597, 10.316, 5.773], [0.81, 0.624, 8.205], [6.348, 6.304, 9.079], [2.25, 3.289, 10.451], [2.312, 7.155, 12.588], [2.168, 0.381, 9.095], [7.698, 5.417, 9.074], [6.126, 8.424, 12.136], [1.839, 4.621, 9.479], [1.513, 3.371, 16.357], [5.151, 9.205, 18.682], [6.642, 8.645, 20.919], [1.564, 0.753, 24.086], [3.273, 2.479, 19.027], [-0.223, 5.824, 19.923], [3.313, 7.151, 24.518], [3.313, 9.958, 24.459], [6.812, 9.96, 24.467], [6.815, 1.902, 24.517], [3.314, 4.709, 24.464], [-0.112, 7.986, 17.013], [2.049, 1.325, 20.047], [0.585, 5.303, 16.169], [8.553, 4.756, 22.51], [9.333, 0.184, 18.765], [8.562, 7.477, 22.703], [8.562, 0.755, 24.089], [5.062, 10.004, 22.505], [5.001, 3.813, 18.519], [3.316, 4.2, 15.954], [5.205, -0.32, 20.437], [4.515, 6.319, 19.421], [1.564, 6.003, 24.091], [6.312, 6.781, 17.357], [1.408, 9.325, 15.487], [8.552, 10.004, 22.505], [7.107, 0.482, 20.319], [6.811, 4.711, 24.472], [5.062, 4.755, 22.51], [5.064, 0.754, 24.09], [7.978, 4.405, 13.729], [5.235, 4.716, 20.354], [4.808, 1.341, 19.501], [3.313, 1.899, 24.517], [-0.186, 3.34, 22.991], [-0.043, 10.106, 17.186], [1.206, 4.567, 20.32], [1.561, 4.751, 22.508], [6.86, 3.468, 20.83], [3.315, 8.589, 22.988], [1.564, 2.225, 22.699], [5.064, 7.476, 22.705], [1.561, 10.0, 22.504], [1.343, 7.283, 15.861], [8.58, 4.749, 20.385], [-0.189, 9.959, 24.456], [-0.186, 7.151, 24.517], [1.718, 3.865, 18.501], [8.147, 8.126, 18.886], [-0.186, 8.588, 22.987], [1.691, 6.522, 13.927], [6.813, 3.345, 22.994], [1.639, 9.944, 20.311], [6.815, 7.153, 24.519], [3.314, 3.34, 22.99], [-0.251, 3.431, 20.886], [8.542, 9.547, 20.218], [-0.185, 1.9, 24.516], [8.562, 6.006, 24.094], [5.066, 2.227, 22.705], [3.361, 9.129, 20.85], [6.205, 7.538, 19.165], [5.064, 6.004, 24.095], [8.564, 2.228, 22.703], [-0.188, 4.71, 24.462], [6.952, 5.939, 20.254], [4.866, 2.809, 15.753], [3.313, 3.814, 20.738], [1.563, 7.474, 22.701], [-0.107, 9.009, 20.864], [6.813, 8.594, 22.991], [8.794, 6.258, 17.263], [2.461, 0.405, 13.096], [8.432, 4.095, 18.55], [10.225, 10.121, 11.096], [6.942, 2.068, 14.428], [8.318, 8.058, 10.858], [9.029, -0.15, 15.775], [1.676, 9.697, 18.354], [0.697, 1.421, 16.56], [5.82, 1.209, 16.608], [0.339, 0.605, 14.012], [3.087, 7.393, 16.661], [3.581, 9.921, 16.766], [0.028, 4.602, 13.06], [6.246, 3.272, 12.204], [9.49, 1.786, 10.332], [7.194, 2.008, 18.569], [6.996, -0.036, 14.996], [8.84, 2.375, 12.507], [4.432, 5.726, 17.186]]}, "run_times": ["melt and quench of 2 cells with the learned potential PET-MAD, 64 runs (164 atoms): 2,941 to 5,178 s each on 4 vCPUs (AMD EPYC, Intel Xeon).", "r²SCAN relaxation in VASP, 128 runs (164 atoms): 1,108 to 4,688 s each on 16 vCPUs (AMD EPYC, Intel Xeon).", "HSE06 single point in VASP, 4 runs (164 atoms): 1,620 to 2,258 s each on 16 vCPUs (AMD EPYC, Intel Xeon)."]}